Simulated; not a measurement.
{"subject": "Diffusion of one Mo adatom on Mo(110) with Ni in a quarter of its top layer", "series": ["Adatoms on Mo(110) with Ni in a quarter of its top layer, in which the adatom changes", "Mo adatoms on Mo(110), with a solute in a quarter of its top layer, in which the solute changes"], "substrate": "The cell has Mo₆₀Ni₄ and one adatom, in 10.89 × 10.89 Å at 109°, and is 22.2 Å high. It was cut from the bcc crystal (a = 3.143 Å in r²SCAN+rVV10), with close-packed rows along x, and its lowest 32 atoms are held. The added element's arrangement is a chosen model, p(2×2), and wasn't compared with others, such as mixed, clustered or misfitted ones. The clean slab was relaxed in each semilocal method, also from one random shake, which found nothing lower by over 0.02 eV. No other reconstruction was tried, whatever the real face does.", "method": {"r²SCAN+rVV10": "Plane-wave PAW in the DFT code, with a cutoff of 510 eV (the middle of a smooth one), 3 × 3 k-points centred on Γ, Gaussian smearing of 0.15 eV extrapolated to zero, and a dipole correction. Spin is collinear, with a free moment. Each site and saddle is converged to 0.03 eV/Å on DFT's own forces, and each saddle's DFT curvature along its path is negative or nearly zero, unless a doubt says otherwise. Forces had an SCF tolerance of 1e-6 eV an atom, which is looser than the default. Each energy had the default, and the program's search for lower electronic states.", "PBEsol": "Converged in the same way at its own lattice constant (-0.4%), with a cutoff of 420 eV. Its points began at r²SCAN+rVV10's, and it had no search of its own for other sites or paths.", "RPBE": "Converged in the same way at its own lattice constant (+1.0%), with a cutoff of 420 eV. r²SCAN+rVV10's points didn't give its barriers, so it had a search of its own, from those paths.", "search": "The learned potential PET-OMat-S v1.0.0, corrected to this case's 30 r²SCAN+rVV10 points, proposed the structures. From 14 unlike places it found 2 sites and traced 5 paths between sites, and 5 exchanges with one surface atom, of which DFT followed the lowest if it came within about 0.6 eV of the hops. Every energy here is DFT's, but which sites a saddle joins, and the stability of each point in other directions, rest on that corrected potential.", "left_out": "The energies have no zero-point or thermal part, and no spin–orbit coupling. The cell is neutral, and the surface has no defects but those named."}, "known_errors": ["No measurement on a strained, capped, alloyed or partly covered metal was compared. Against 87 measured barriers on flat faces, mostly of metals, r²SCAN+rVV10's median error is 26% (0.08 eV), more often too high than too low, which misses our mark of 20%. Between cases that share an adatom or a substrate and differ by over 0.1 eV, it has the right order in 169 of 186 pairs, with a mean error of 47% of the mean difference. The measurements have errors too, and those of different laboratories sometimes differ severalfold. On the 67 that all three have, the median errors are 25% in r²SCAN+rVV10, 26% in PBEsol and 19% in RPBE.", "Against 26 measured adsorption energies of metal atoms, nearly all on metals, r²SCAN+rVV10's median error is 26% (0.53 eV; always guessing the measured median gives 15%), and it binds too strongly in 21. That misses our mark of 10%.", "A harder search from other starts, begun on another potential, was made for 24 random cases of this sort. It changed none of 31 barriers by over 0.03 eV, and 2 more had a value in only one of the searches. Rearranged structures are only met by chance, and it met one over 0.1 eV below the usual search's lowest in 1 of those cases. In one its lowest site was 1.6 eV (20%) higher.", "In 15 random cases on flat metals, two more layers with a finer k-mesh and more vacuum changed barriers by a mean of 0.01 eV (2% of their mean size) and at most 0.03 eV, and adsorption energies by a mean of 0.04 eV (1% or less of their mean size) and at most 0.14 eV. In 1 case the larger cell gave no barrier. In one more the two cells' lowest sites were unlike structures, 2.8 eV apart.", "In 11 random cases on flat metals, a wider cell changed barriers by a mean of 0.01 eV (3% of their mean size) and at most 0.07 eV, and adsorption energies by a mean of 0.04 eV (1% of their mean size) and at most 0.11 eV. In one more the two cells' lowest sites were unlike structures, 1.1 eV apart."], "meanings": "An adsorption energy is from the clean slab and the free atom, and is negative where the atom binds. A barrier for hopping is the highest saddle on the lowest route that was found from the adatom's lowest site to a copy of it, less that site's energy. A structure counts as rearranged, and not as a site, if an atom of the slab has left its place, or if the adatom lies over 2 Å below where it would touch the slab from above (by covalent radii). In an exchange the adatom takes a surface atom's place, and that atom becomes the adatom. Its barrier also counts from the lowest site.", "doubts": ["Some of these results are doubtful; see the notes after them."], "energies_eV": {"barrier for hopping, in the easiest direction": {"r²SCAN+rVV10": 1.051, "PBEsol": 1.054, "RPBE": 0.871}, "barrier for exchange with a surface atom": {"r²SCAN+rVV10": 1.087, "PBEsol": 1.091, "RPBE": 1.149}, "adsorption energy": {"r²SCAN+rVV10": -5.012, "PBEsol": -6.093, "RPBE": -4.74}}, "agreement_between_methods": ["The barrier for hopping spans 0.183 eV among these 3 methods, or 18% of their mean size.", "The adsorption energy spans 1.353 eV among these 3 methods, or 26% of their mean size.", "Of the easiest hop and exchange, the easiest hop is lower in r²SCAN+rVV10, PBEsol and RPBE.", "They agree on the sign of each energy that more than one of them gives."], "rates_per_second": {"about": "At 25, 100, 250 and 400 °C, for crossing one copy of that saddle from the site that its barrier counts from, by transition-state theory with no tunnelling or recrossing. Every method takes r²SCAN+rVV10's prefactors, which treat the adatom alone, on a held slab, as a quantum harmonic oscillator. The prefactors haven't been checked against measurements, and an error of 0.1 eV in a barrier changes a rate 49-fold at 25 °C and 5.6-fold at 400 °C.", "hopping, in the easiest direction": {"prefactor": "3.0e12, 3.0e12, 3.0e12, 3.0e12 (from vibrations of 3.0, 4.4 and 6.0 THz at the site, and 3.7 and 7.1 THz across the saddle)", "r²SCAN+rVV10": "5.2e-6, 1.9e-2, 2.3e2, 4.1e4", "PBEsol": "4.6e-6, 1.8e-2, 2.1e2, 3.9e4", "RPBE": "5.7e-3, 5.2e0, 1.2e4, 9.1e5", "fastest_over_slowest": "1.2e3, 3.0e2, 58, 23"}, "exchange with a surface atom": {"prefactor": "3.0e12, 3.0e12, 3.0e12, 3.0e12 (assumed to be that for hopping in the easiest direction, so these rates may be tenfold off or more)", "r²SCAN+rVV10": "1.3e-6, 6.3e-3, 1.0e2, 2.2e4", "PBEsol": "1.1e-6, 5.6e-3, 9.3e1, 2.0e4", "RPBE": "1.1e-7, 9.1e-4, 2.6e1, 7.5e3", "fastest_over_slowest": "11, 6.9, 4, 2.9"}}, "routes_in_r²SCAN+rVV10": {"barrier for hopping, in the easiest direction": "Routes of this height span the whole plane. On the corrected potential one of them has 2 moves, of 2.5 and 3.0 Å, and advances by (-1.8, 5.1) Å.", "barrier for exchange with a surface atom": "On the corrected potential the Mo atom that is pushed out ends 3.0 Å from where the adatom was."}, "sites_and_saddles_in_r²SCAN+rVV10": {"lowest site": {"place": "a long bridge (the lattice's own site)", "nearest_neighbours_A": "1 Ni at 2.34, 1 Mo at 2.43, 2 Mo at 2.53", "height_over_the_clean_slab's_outermost_atom_A": 1.44, "most_displaced_atom_of_the_slab": "Ni, by 0.30 Å", "adatom's_Bader_charge_e": -0.02, "adatom's_Hirshfeld_moment_muB": 0.0, "change_in_the_work_function_eV": -0.28, "atoms_around_the_adatom_A": "Mo 0.00 0.00 0.00; Ni 1.02 1.45 -1.53; Mo -1.12 -1.59 -1.45; Mo 1.69 -1.28 -1.38; Mo -1.77 1.17 -1.38; Mo -0.05 -0.08 -3.52; Mo 3.60 1.20 -1.45; Mo -0.07 3.79 -1.45"}, "saddle of the hop": {"energy_over_the_lowest_site_eV": 1.051, "place": "a short bridge", "nearest_neighbours_A": "1 Mo at 2.22, 1 Mo at 2.37", "height_over_the_clean_slab's_outermost_atom_A": 1.78, "most_displaced_atom_of_the_slab": "Mo, by 0.15 Å", "adatom's_Bader_charge_e": -0.03, "adatom's_Hirshfeld_moment_muB": 0.0, "change_in_the_work_function_eV": -0.29, "adatom's_rough_share_of_the_motion_along_the_path": 0.91, "atoms_around_the_adatom_A": "Mo 0.00 0.00 0.00; Mo 0.44 -1.31 -1.74; Mo -0.46 1.46 -1.81; Mo 2.20 1.25 -1.68; Ni -2.23 -1.17 -1.89; Mo -3.14 1.34 -1.74; Ni 3.21 -1.20 -1.95; Mo 1.41 0.06 -3.86; Mo -1.33 0.05 -3.94"}, "saddle of the exchange": {"energy_over_the_lowest_site_eV": 1.087, "nearest_neighbours_A": "1 Mo at 2.22, 1 Ni at 2.25, 1 Mo at 2.52", "height_over_the_clean_slab's_outermost_atom_A": 0.59, "most_displaced_atom_of_the_slab": "Mo, by 1.15 Å, with its neighbours 1 Mo at 2.22, 1 Ni at 2.26, 1 Mo at 2.57 Å", "adatom's_Bader_charge_e": 0.04, "adatom's_Hirshfeld_moment_muB": 0.0, "change_in_the_work_function_eV": 0.02, "adatom's_rough_share_of_the_motion_along_the_path": 0.45, "atoms_around_the_adatom_A": "Mo 0.00 0.00 0.00; Mo -2.19 0.28 -0.21; Ni 2.07 0.40 -0.77; Mo -0.33 -2.43 -0.58; Mo -0.16 1.41 -2.58; Mo 0.68 -1.11 -2.68; Mo 0.81 2.82 -0.58; Mo 2.36 -2.34 -0.56; Mo -1.91 2.81 -0.58; Mo -2.06 -1.11 -2.67; Mo -3.03 -2.43 -0.60; Mo 2.54 1.53 -2.80"}, "other site 1": {"energy_over_the_lowest_site_eV": 0.215, "place": "0.3 Å from a long bridge (the lattice's own site)", "nearest_neighbours_A": "2 Mo at 2.31", "height_over_the_clean_slab's_outermost_atom_A": 1.75, "most_displaced_atom_of_the_slab": "Ni, by 0.10 Å", "adatom's_Bader_charge_e": -0.02, "adatom's_Hirshfeld_moment_muB": 0.0, "change_in_the_work_function_eV": -0.34, "atoms_around_the_adatom_A": "Mo 0.00 0.00 0.00; Mo 0.64 1.43 -1.69; Mo -1.13 -1.08 -1.69; Ni 1.56 -1.10 -1.83; Mo -2.09 1.48 -1.72; Mo -0.21 0.15 -3.86; Mo -0.22 -3.66 -1.76; Mo 3.38 1.43 -1.76"}}, "in_the_other_searches": {"RPBE": {"lowest site": {"place": "a long bridge (the lattice's own site)", "nearest_neighbours_A": "1 Ni at 2.39, 1 Mo at 2.44, 2 Mo at 2.56", "size_of_the_adatom's_moment_muB": 0.0}, "saddle of the easiest hop": {"place": "a short bridge", "nearest_neighbours_A": "1 Mo at 2.26, 1 Mo at 2.39", "size_of_the_adatom's_moment_muB": 0.0}}}, "clean_surface": {"work_function_eV": {"r²SCAN+rVV10": 4.52, "PBEsol": 4.51, "RPBE": 4.25}, "top_layer's_d_band_centre_from_the_Fermi_level_eV": {"r²SCAN+rVV10": {"Mo": -0.2, "Ni": -1.55}}}, "free_atom": {"moment_muB": {"r²SCAN+rVV10": 6.0, "PBEsol": 6.0, "RPBE": 6.0}}, "notes_on_the_results": {"doubts": ["For the clean slab, the program warned in r²SCAN+rVV10 that it couldn't rule out a lower magnetic state.", "For the other site 1, the program warned in r²SCAN+rVV10 that it couldn't confirm the electronic state as the lowest."]}, "run_times": ["r²SCAN+rVV10 relaxation of a bulk metal in the DFT code (1 atoms): 9 s on 8 vCPUs (AMD EPYC).", "r²SCAN+rVV10 relaxation of a clean slab (64 atoms): 1,692 s on 16 vCPUs (AMD EPYC).", "search for sites and paths on the learned potential PET-OMat-S v1.0.0 (65 atoms): 280 s on 8 vCPUs (AMD EPYC).", "r²SCAN+rVV10 single points that steer the search in the DFT code, 8 runs (65 atoms): 419 to 559 s each on 16 vCPUs (AMD EPYC).", "search for sites and paths on the learned potential PET-OMat-S v1.0.0, corrected to the DFT points so far, 6 runs (65 atoms): 196 to 447 s each on 8 vCPUs (AMD EPYC, Intel Xeon).", "r²SCAN+rVV10 points that settle a minimum, and its search for lower states, in the DFT code, 2 runs (65 atoms): 815 to 2,048 s each on 16 vCPUs (AMD EPYC).", "r²SCAN+rVV10 points that settle a saddle, and its search for lower states, in the DFT code, 2 runs (65 atoms): 1,334 to 1,367 s each on 16 vCPUs (AMD EPYC).", "r²SCAN+rVV10 single point of a clean slab, with the search for lower states, in the DFT code (64 atoms): 2,186 s on 16 vCPUs (AMD EPYC).", "r²SCAN+rVV10 states of a free atom in the DFT code (1 atoms): 32 s on 8 vCPUs (AMD EPYC).", "r²SCAN+rVV10 single points for the adatom's vibrations in the DFT code, 2 runs (65 atoms): 318 to 349 s each on 16 vCPUs (AMD EPYC).", "PBEsol relaxation of a bulk metal in the DFT code (1 atoms): 7 s on 8 vCPUs (AMD EPYC).", "PBEsol relaxation of a clean slab, 2 runs (64 atoms): 29 to 303 s each on 16 vCPUs (AMD EPYC).", "PBEsol single point of a clean slab, with the search for lower states, in the DFT code (64 atoms): 306 s on 16 vCPUs (Intel Xeon).", "PBEsol states of a free atom in the DFT code (1 atoms): 10 s on 8 vCPUs (AMD EPYC).", "PBEsol points that settle a minimum, and its search for lower states, in the DFT code, 2 runs (65 atoms): 309 to 538 s each on 16 vCPUs (AMD EPYC).", "PBEsol points that settle a saddle, and its search for lower states, in the DFT code, 2 runs (65 atoms): 612 to 679 s each on 16 vCPUs (AMD EPYC).", "RPBE relaxation of a bulk metal in the DFT code (1 atoms): 7 s on 8 vCPUs (AMD EPYC).", "RPBE relaxation of a clean slab, 2 runs (64 atoms): 31 to 473 s each on 16 vCPUs (AMD EPYC).", "RPBE single point of a clean slab, with the search for lower states, in the DFT code (64 atoms): 425 s on 16 vCPUs (AMD EPYC).", "RPBE states of a free atom in the DFT code (1 atoms): 9 s on 8 vCPUs (AMD EPYC).", "RPBE points that settle a minimum, and its search for lower states, in the DFT code, 3 runs (65 atoms): 432 to 583 s each on 16 vCPUs (AMD EPYC).", "RPBE points that settle a saddle, and its search for lower states, in the DFT code, 3 runs (65 atoms): 520 to 696 s each on 16 vCPUs (AMD EPYC).", "RPBE single points that steer the search in the DFT code, 3 runs (65 atoms): 43 to 146 s each on 16 vCPUs (AMD EPYC)."]}